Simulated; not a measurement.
{"formula": "La4ZnAl3", "space_group": "P4/mmm", "property": "relaxed structure and formation energy", "method": {"name": "r²SCAN", "program": "dft", "known_error": "On alloys and other crystals with few anions or none in our tests, it missed measured formation enthalpies by 0.05 eV per atom and volumes by 1.5% on average. Its competing phases and elements may have used any of our builds. Put on one zero, their energies agreed within 0.13 meV per atom in nine of ten, but about one magnetic run in fifty ended in another state."}, "notes": ["The hull is built from a list of measured and predicted phases of these elements, in the same method. Most of those were relaxed by a learned potential and then loosely by DFT, which in a few left the potential's cell as it was.", "The states at the Fermi level are averaged over about 0.1 eV.", "A label such as La1 counts that element's sites, in the structure's order.", "The formation energy is relative to double hcp La, hcp Zn and fcc Al.", "Our list of phases has no other structure of this formula, so none was compared."], "values": {"formation_energy_eV_per_atom": -0.365, "energy_above_hull_meV_per_atom": 66, "cohesive_energy_eV_per_atom": 3.86, "band_gap_eV": 0.0, "states_at_fermi_level_per_eV_per_atom": 0.7, "unenhanced_sommerfeld_coefficient_mJ_per_K2_per_mol_of_atoms": 1.65, "density_g_per_cm3": 5.31, "volume_Å3_per_atom": 27.44, "magnetic_order": "none", "dimensions_of_bonding": 3, "is_polar": false, "nearest_neighbours_Å": {"La–Zn": 3.26, "La–Al": 3.28}, "neighbours": {"La1": "4 Zn at 3.26 Å, 4 Al at 3.28 Å and 6 La (4 at 3.75, 1 at 3.80 and 1 at 3.92 Å)", "La2": "8 Al (4 at 3.30 and 4 at 3.32 Å) and 6 La (4 at 3.75, 1 at 3.92 and 1 at 3.93 Å)", "Zn": "8 La at 3.26 Å [cube]", "Al1": "8 La at 3.30 Å", "Al2": "8 La (4 at 3.28 and 4 at 3.32 Å)"}, "shortest_distances_of_other_pairs_Å": {"Zn–Zn": 3.75, "Al–Al": 3.75, "Zn–Al": 3.83}, "lowest_mixture_of_other_formulas": [{"formula": "LaAl", "space_group": "Cmcm", "share_of_atoms": 0.75, "formation_energy_eV_per_atom": -0.466, "structure_is_from": "the Materials Project"}, {"formula": "LaZn", "space_group": "Pm-3m", "share_of_atoms": 0.25, "formation_energy_eV_per_atom": -0.329, "structure_is_from": "the Materials Project"}], "energy_above_that_mixture_meV_per_atom": 66}, "structure": {"cell": {"a": 3.754, "c": 15.572}, "sites": [["La", "2g", 0, 0, 0.122], ["La", "2g", 0, 0, 0.3739], ["Zn", "1c", 0.5, 0.5, 0], ["Al", "1d", 0.5, 0.5, 0.5], ["Al", "2h", 0.5, 0.5, 0.2458]], "relaxed_in": "r²SCAN", "before_relaxation": {"source": "a guess, made by putting other elements into a known structure and scaling its cell", "space_group": "P4/mmm", "cell": {"a": 3.684, "c": 15.889}, "sites": [["La", "2g", 0, 0, 0.1078], ["La", "2g", 0, 0, 0.369], ["Zn", "1c", 0.5, 0.5, 0], ["Al", "1d", 0.5, 0.5, 0.5], ["Al", "2h", 0.5, 0.5, 0.2367]]}}, "notes_on_the_results": {"notes": ["DFT reaches this structure both by itself and after a learned potential has taken the relaxation's first steps. No distortion of lower symmetry was looked for, except any that an order of spins or orbitals brings, so the crystal may be unstable against one.", "No lower state came from starting with parallel or opposed spins."]}, "run_times": {"relaxation_and_ground_state": ["The learned potential PET-MAD, first guess at the structure, which DFT may not use (8 atoms): 15 s on 4 vCPUs (AMD EPYC).", "r²SCAN single point, 11 runs: from 9 s (8 atoms, 196 k-points, light settings) to 24 s (16 atoms, 98 k-points, spin-polarised, light settings) on 4 vCPUs (AMD EPYC), summing to 2.7 min.", "r²SCAN single point, 3 runs (16 atoms, spin-polarised, light settings): from 8 s (100 k-points) to 12 s (128 k-points) on 16 vCPUs (AMD EPYC), summing to 28 s.", "r²SCAN relaxation, 2 runs (8 atoms, 256 k-points, spin-polarised, 7 steps): 16 to 21 s each on 16 vCPUs (AMD EPYC).", "r²SCAN relaxation, 2 runs (8 atoms): 14 s (64 k-points, 5 steps) and 17 s (196 k-points, 4 steps) on 4 vCPUs (AMD EPYC).", "r²SCAN single point with band energies (8 atoms, 256 k-points, bands at 123 k-points): 9 s on 16 vCPUs (AMD EPYC).", "Together these used 34 vCPU-minutes."]}}